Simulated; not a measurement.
{"formula": "InVO4", "space_group": "Cmcm", "property": "relaxed structure and ground state", "method": {"name": "BEEF-vdW", "program": "VASP 6.6.1", "in_general": "The crystal is relaxed with density functional theory in VASP, a plane-wave PAW code, using BEEF-vdW, a nonlocal van der Waals functional that was trained on molecules, solids and surfaces, with spin. DFT starts from a learned potential's guess (PET-MAD or PET-OMat) where that lies near the starting structure, and from the starting structure too where the guess goes far. A few collinear magnetic orders are tried wherever a moment survives, and the relaxation keeps the starting symmetry unless such an order lowers it. All this is at 0 K, for perfectly ordered crystals, without zero-point energy, spin–orbit coupling or a Hubbard U. VASP gives the energies, forces and stresses, and our own optimiser moves the atoms and the cell, with the stress corrected for the finite cutoff."}, "values": {"volume_Å3_per_atom": 14.27, "density_g_per_cm3": 4.46, "formation_energy_eV_per_atom": -2.068, "band_gap_eV": 2.94, "least_direct_gap_eV": 3.0, "magnetic_order": "none"}, "structure": {"cell": {"a": 5.826, "b": 8.705, "c": 6.753}, "sites": [["In", "4a", 0, 0, 0], ["V", "4c", 0, 0.3582, 0.25], ["O", "8f", 0, 0.2473, 0.0482], ["O", "8g", 0.2437, 0.9729, 0.25]], "relaxed_in": "BEEF-vdW", "starting_structure": "a measured one from the Crystallography Open Database", "before_relaxation": {"space_group": "Cmcm", "cell": {"a": 5.765, "b": 8.542, "c": 6.592}, "sites": [["In", "4a", 0, 0, 0], ["V", "4c", 0, 0.3626, 0.25], ["O", "8f", 0, 0.2503, 0.0434], ["O", "8g", 0.2407, 0.9787, 0.25]]}}, "measured": ["Measured at an unlisted temperature: a = 5.765 Å, b = 8.542 Å and c = 6.592 Å (Touboul and Tolédano, Acta Crystallographica B 36, 240, 1980; COD 2106117). The relaxed volume is 5.5% larger. In the measured cell, the relaxed fractional coordinates put every atom within 0.06 Å of its measured place."], "notes_on_the_results": {"notes": ["Relaxed InVO₄: space group Cmcm, 12 atoms in the primitive cell, 14.27 Å³ per atom, 4.46 g/cm³", "Neighbours: In has 6 O (2 at 2.18 and 4 at 2.22 Å) [InO₆ octahedron, angles 80 to 100°]. V has 4 O (2 at 1.67 and 2 at 1.80 Å) [VO₄ tetrahedron]. O1 has 1 V at 1.67 Å and 1 In at 2.18 Å (V–O–In 134°). O2 has 1 V at 1.80 Å and 2 In at 2.22 Å. The shortest In–In distance is 3.38 Å and In–V 3.55 Å.", "Formation energy: −2.068 eV per atom, from tetragonal In (space group I4/mmm), bcc V (space group Im-3m) and O₂ molecules.", "Magnetism: no moments survive from a start with parallel spins.", "Band gap (BEEF-vdW): 2.94 eV, indirect, from Γ to a point near k = (0.25, 1, 0). The least direct gap is 3.00 eV, at the zone-boundary point k = (0, 1, 0). Here k is in the reciprocal axes of the conventional cell."]}, "run_times": {"this_calculation": ["VASP, BEEF-vdW single point, 2 runs (12 atoms): 80 s (32 k-points, spin-polarised, light settings) and 98 s (128 k-points) on 16 vCPUs (Intel Xeon).", "The learned potential PET-OMat, finite-difference Hessian to precondition DFT's relaxation (12 atoms): 10 s on 4 vCPUs (Intel Xeon).", "VASP, BEEF-vdW relaxation (12 atoms, 32 k-points, 4 steps): 3.0 min on 16 vCPUs (AMD EPYC).", "VASP, BEEF-vdW single point with band energies (12 atoms, 48 k-points, bands at 94 k-points): 3.2 min on 16 vCPUs (Intel Xeon).", "Together these used 2.5 vCPU-hours."]}}